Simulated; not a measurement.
{"series": "A film of wurtzite Ga₀.₆₇Sc₀.₃₃N (0001), 8 cation planes thick, at the polar bulk's lattice, between two like electrodes", "what_changes": "both electrodes", "about": "These values are gathered from the members' own records, and the series may have further members that aren't given here. A pair of members is compared in the methods that have both. The methods disagree on it if two put it in opposite orders, each by more than any stated margin, and it's otherwise too close to tell if one is within that margin. Signs are counted likewise. A percentage is null where the mean size is within the margin. Agreement between methods doesn't show that they're right.", "quantities": [{"quantity": "the electron barrier at the top electrode, with the polarisation pointing towards it, with HSE06's band edges, in eV", "methods_and_checks": ["Each is a shorted, periodic stack at 0 K, relaxed in r²SCAN+rVV10 in VASP from one domain, with interfaces that the learned potential PET-MAD proposed. The other methods are single points on that structure. The electrodes are strained onto the film, by amounts and in cells that can differ between members. An alloy is one ordered arrangement. A stack with an electrode of pure Fe, Co or Ni has collinear spin, and any other has no spin, even if it's magnetic. A barrier is the distance from the Fermi level to the film's band edge, extrapolated to its outermost cations along the straight line of the electrostatic potential at its middle's atoms, whose slope is the field. In a polar (001) fluorite that line is fitted with a tail from each face, which falls to 31% a plane, so its field is the one that the middle would have without the faces' distortions. The values with HSE06's edges are r²SCAN+rVV10's, moved by HSE06's shift of the edge in the film's bulk, so for one bulk their changes are r²SCAN+rVV10's own. These ideal interfaces miss our marks against measured ones, which are rough, oxidised and full of defects. Our 52 barriers with HSE06's edges are a mean of 0.6 eV (28%) off, counting three that we couldn't calculate as wholly wrong, and their changes between electrodes 0.47 eV (94%), with 71% of signs right. In GaN the Fermi level always came out too near the valence band, by up to 1.2 eV. In our own tests, HSE06 in the whole stack differed from its edges alone by a mean of 0.15 eV, and by up to 0.7 (25%). An electrode twice as thick moved two stacks' barriers by up to 0.07 eV (3%), and Quantum ESPRESSO matched VASP's PBEsol barriers to a mean of 0.01 eV (under 1%). Faces of nearly the same energy can have very different barriers, and the search can miss a lower one. Between HfO₂, Hf₀.₅Zr₀.₅O₂ and ZrO₂ on one electrode, beyond the usual shift between those films, 30% of the barriers differed by over 0.25 eV (14% of their mean), and the worst by 2.5 eV, which can reverse the change on switching. So such a difference may come from the face that was found, and not from the film or electrode."], "members": [{"member": "Ag(111)", "note": "Its cell has 28 Å², with an electrode strained by up to 1%."}, {"member": "Al(111)", "note": "Its cell has 28 Å², with an electrode strained by up to 2%. It has doubts on a distorted electrode and the k-mesh. "}, {"member": "Al-ended IrAl(001)", "note": "Its cell has 85 Å², with an electrode strained by up to 4%. It has doubts on spin.", "HSE06's edges on r²SCAN+rVV10's line-up": 2.26}, {"member": "Al-ended NiAl(001)", "note": "Its cell has 85 Å², with an electrode strained by up to 4%.", "HSE06's edges on r²SCAN+rVV10's line-up": 2.24}, {"member": "Al-ended RhAl(001)", "note": "Its cell has 85 Å², with an electrode strained by up to 4%. It has doubts on spin.", "HSE06's edges on r²SCAN+rVV10's line-up": 2.24}, {"member": "Al-ended RuAl(001)", "note": "Its cell has 85 Å², with an electrode strained by up to 4%.", "HSE06's edges on r²SCAN+rVV10's line-up": 1.34}, {"member": "Au(111)", "note": "Its cell has 28 Å², with an electrode strained by up to 2%. It has doubts on the k-mesh.", "HSE06's edges on r²SCAN+rVV10's line-up": 2.12}, {"member": "B-ended TiB₂(0001)", "note": "Its cell has 28 Å², with an electrode strained by up to 5%. It has doubts on a distorted electrode and the k-mesh. "}, {"member": "B-ended ZrB₂(0001)", "note": "Its cell has 28 Å², with an electrode strained by up to 4%. It has doubts on the k-mesh.", "HSE06's edges on r²SCAN+rVV10's line-up": 2.6}, {"member": "C-ended TaC(111)", "note": "Its cell has 28 Å², with an electrode strained by up to 5%.", "HSE06's edges on r²SCAN+rVV10's line-up": 2.55}, {"member": "C-ended TiC(111)", "note": "Its cell has 28 Å², with an electrode strained by up to 6%. It has doubts on a distorted electrode. ", "HSE06's edges on r²SCAN+rVV10's line-up": 1.96}, {"member": "CoAl(110)", "note": "Its cell has 85 Å², with an electrode strained by up to 7%. It has doubts on spin.", "HSE06's edges on r²SCAN+rVV10's line-up": 2.32}, {"member": "Cu(111)", "note": "Its cell has 85 Å², with an electrode strained by up to 2%. It has doubts on the k-mesh.", "HSE06's edges on r²SCAN+rVV10's line-up": 2.19}, {"member": "Hf(0001)", "note": "Its cell has 28 Å², with an electrode strained by up to 4%. The film is reconstructed at both faces, which can move a barrier by several tenths of an eV. It has doubts on a rough line-up. ", "HSE06's edges on r²SCAN+rVV10's line-up": 1.61}, {"member": "Hf-ended HfN(111)", "note": "Its cell has 28 Å², with an electrode strained by up to 4%. It has doubts on the k-mesh. ", "HSE06's edges on r²SCAN+rVV10's line-up": 1.44}, {"member": "Ir(111)", "note": "Its cell has 85 Å², with an electrode strained by up to 1%.", "HSE06's edges on r²SCAN+rVV10's line-up": 2.61}, {"member": "Ir-ended IrAl(001)", "note": "Its cell has 85 Å², with an electrode strained by up to 4%.", "HSE06's edges on r²SCAN+rVV10's line-up": 2.24}, {"member": "Mo(110)", "note": "Its cell has 85 Å², with an electrode strained by up to 5%. The film is reconstructed at the face that the polarisation points towards, which can move a barrier by several tenths of an eV. ", "HSE06's edges on r²SCAN+rVV10's line-up": 1.76}, {"member": "Mo-ended MoN(0001)", "note": "Its cell has 28 Å², with an electrode strained by up to 0%. The film is reconstructed at the face that the polarisation points towards, which can move a barrier by several tenths of an eV. "}, {"member": "N-ended HfN(111)", "note": "Its cell has 28 Å², with an electrode strained by up to 4%. It has doubts on a distorted electrode.", "HSE06's edges on r²SCAN+rVV10's line-up": 1.56}, {"member": "N-ended MoN(0001)", "note": "Its cell has 28 Å², with an electrode strained by up to 0%. It has doubts on a distorted electrode."}, {"member": "N-ended NbN(111)", "note": "Its cell has 28 Å², with an electrode strained by up to 6%. It has doubts on a distorted electrode.", "HSE06's edges on r²SCAN+rVV10's line-up": 1.77}, {"member": "N-ended TaN(111)", "note": "Its cell has 28 Å², with an electrode strained by up to 7%. It has doubts on a distorted electrode.", "HSE06's edges on r²SCAN+rVV10's line-up": 1.52}, {"member": "N-ended TiN(111)", "note": "Its cell has 28 Å², with an electrode strained by up to 4%.", "HSE06's edges on r²SCAN+rVV10's line-up": 2.58}, {"member": "N-ended VN(111)", "note": "Its cell has 28 Å², with an electrode strained by up to 1%. It has doubts on a distorted electrode and spin.", "HSE06's edges on r²SCAN+rVV10's line-up": 2.59}, {"member": "N-ended WN(0001)", "note": "Its cell has 28 Å², with an electrode strained by up to 1%. It has doubts on a distorted electrode.", "HSE06's edges on r²SCAN+rVV10's line-up": 2.83}, {"member": "N-ended ZrN(111)", "note": "Its cell has 28 Å², with an electrode strained by up to 2%. It has doubts on a distorted electrode.", "HSE06's edges on r²SCAN+rVV10's line-up": 1.72}, {"member": "Nb-ended NbN(111)", "note": "Its cell has 28 Å², with an electrode strained by up to 6%.", "HSE06's edges on r²SCAN+rVV10's line-up": 1.35}, {"member": "Ni-ended NiAl(001)", "note": "Its cell has 85 Å², with an electrode strained by up to 4%. It has doubts on the k-mesh."}, {"member": "Pd(111)", "note": "Its cell has 28 Å², with an electrode strained by up to 4%.", "HSE06's edges on r²SCAN+rVV10's line-up": 2.44}, {"member": "Pt(111)", "note": "Its cell has 28 Å², with an electrode strained by up to 3%.", "HSE06's edges on r²SCAN+rVV10's line-up": 2.73}, {"member": "Re(0001)", "note": "Its cell has 28 Å², with an electrode strained by up to 4%. ", "HSE06's edges on r²SCAN+rVV10's line-up": 2.03}, {"member": "Rh(111)", "note": "Its cell has 85 Å², with an electrode strained by up to 2%.", "HSE06's edges on r²SCAN+rVV10's line-up": 2.51}, {"member": "Rh-ended RhAl(001)", "note": "Its cell has 85 Å², with an electrode strained by up to 4%.", "HSE06's edges on r²SCAN+rVV10's line-up": 2.08}, {"member": "Ru-ended RuAl(001)", "note": "Its cell has 85 Å², with an electrode strained by up to 4%. ", "HSE06's edges on r²SCAN+rVV10's line-up": 1.51}, {"member": "Si-ended CoSi₂(111)", "note": "Its cell has 85 Å², with an electrode strained by up to 0%."}, {"member": "Si-ended NiSi₂(111)", "note": "Its cell has 85 Å², with an electrode strained by up to 1%.", "HSE06's edges on r²SCAN+rVV10's line-up": 2.1}, {"member": "Ta(110)", "note": "Its cell has 85 Å², with an electrode strained by up to 6%. The film is reconstructed at the face that the polarisation points towards, which can move a barrier by several tenths of an eV. It has doubts on a rough line-up. ", "HSE06's edges on r²SCAN+rVV10's line-up": 1.47}, {"member": "Ta-ended TaC(111)", "note": "Its cell has 28 Å², with an electrode strained by up to 5%. It has doubts on a band edge that may pin a lower method."}, {"member": "Ta-ended TaN(111)", "note": "Its cell has 28 Å², with an electrode strained by up to 7%. The film is reconstructed at the face that the polarisation points towards, which can move a barrier by several tenths of an eV. It has doubts on the k-mesh. ", "HSE06's edges on r²SCAN+rVV10's line-up": 1.42}, {"member": "Ti(0001)", "note": "Its cell has 28 Å², with an electrode strained by up to 2%. The film is reconstructed at the face that the polarisation points towards, which can move a barrier by several tenths of an eV. It has doubts on a distorted electrode. ", "HSE06's edges on r²SCAN+rVV10's line-up": 1.94}, {"member": "Ti-ended TiB₂(0001)", "note": "Its cell has 28 Å², with an electrode strained by up to 5%. The film is reconstructed at the face that the polarisation points towards, which can move a barrier by several tenths of an eV. It has doubts on a rough line-up. ", "HSE06's edges on r²SCAN+rVV10's line-up": 1.56}, {"member": "Ti-ended TiC(111)", "note": "Its cell has 28 Å², with an electrode strained by up to 6%. The film is reconstructed at the face that the polarisation points towards, which can move a barrier by several tenths of an eV. It has doubts on a rough line-up. "}, {"member": "Ti-ended TiN(111)", "note": "Its cell has 28 Å², with an electrode strained by up to 4%. The film is reconstructed at the face that the polarisation points towards, which can move a barrier by several tenths of an eV. "}, {"member": "V-ended VN(111)", "note": "Its cell has 28 Å², with an electrode strained by up to 1%. The film is reconstructed at the face that the polarisation points towards, which can move a barrier by several tenths of an eV. It has doubts on a rough line-up. ", "HSE06's edges on r²SCAN+rVV10's line-up": 1.54}, {"member": "W(110)", "note": "Its cell has 85 Å², with an electrode strained by up to 5%. ", "HSE06's edges on r²SCAN+rVV10's line-up": 2.13}, {"member": "W-ended WN(0001)", "note": "Its cell has 28 Å², with an electrode strained by up to 1%. The film is reconstructed at the face that the polarisation points towards, which can move a barrier by several tenths of an eV. ", "HSE06's edges on r²SCAN+rVV10's line-up": 1.43}, {"member": "Zr(0001)", "note": "Its cell has 28 Å², with an electrode strained by up to 2%. The film is reconstructed at the face that the polarisation points towards, which can move a barrier by several tenths of an eV. It has doubts on a rough line-up. ", "HSE06's edges on r²SCAN+rVV10's line-up": 1.57}, {"member": "Zr-ended ZrB₂(0001)", "note": "Its cell has 28 Å², with an electrode strained by up to 4%. The film is reconstructed at the face that the polarisation points towards, which can move a barrier by several tenths of an eV. It has doubts on the k-mesh. ", "HSE06's edges on r²SCAN+rVV10's line-up": 2.04}, {"member": "Zr-ended ZrN(111)", "note": "Its cell has 28 Å², with an electrode strained by up to 2%. It has doubts on the k-mesh. ", "HSE06's edges on r²SCAN+rVV10's line-up": 1.66}]}, {"quantity": "the electron barrier at the top electrode, with the polarisation pointing towards it, in eV", "methods_and_checks": ["Each is a shorted, periodic stack at 0 K, relaxed in r²SCAN+rVV10 in VASP from one domain, with interfaces that the learned potential PET-MAD proposed. The other methods are single points on that structure. The electrodes are strained onto the film, by amounts and in cells that can differ between members. An alloy is one ordered arrangement. A stack with an electrode of pure Fe, Co or Ni has collinear spin, and any other has no spin, even if it's magnetic. A barrier is the distance from the Fermi level to the film's band edge, extrapolated to its outermost cations along the straight line of the electrostatic potential at its middle's atoms, whose slope is the field. In a polar (001) fluorite that line is fitted with a tail from each face, which falls to 31% a plane, so its field is the one that the middle would have without the faces' distortions. These ideal interfaces miss our marks against measured ones, which are rough, oxidised and full of defects. Our 52 barriers with HSE06's edges are a mean of 0.6 eV (28%) off, counting three that we couldn't calculate as wholly wrong, and their changes between electrodes 0.47 eV (94%), with 71% of signs right. In GaN the Fermi level always came out too near the valence band, by up to 1.2 eV. In our own tests, HSE06 in the whole stack differed from its edges alone by a mean of 0.15 eV, and by up to 0.7 (25%). An electrode twice as thick moved two stacks' barriers by up to 0.07 eV (3%), and Quantum ESPRESSO matched VASP's PBEsol barriers to a mean of 0.01 eV (under 1%). Faces of nearly the same energy can have very different barriers, and the search can miss a lower one. Between HfO₂, Hf₀.₅Zr₀.₅O₂ and ZrO₂ on one electrode, beyond the usual shift between those films, 30% of the barriers differed by over 0.25 eV (14% of their mean), and the worst by 2.5 eV, which can reverse the change on switching. So such a difference may come from the face that was found, and not from the film or electrode."], "members": [{"member": "Ag(111)", "note": "Its cell has 28 Å², with an electrode strained by up to 1%.", "r²SCAN+rVV10": 1.64, "PBEsol": 1.39, "LDA": 1.44, "RPBE": 1.48}, {"member": "Al(111)", "note": "Its cell has 28 Å², with an electrode strained by up to 2%. It has doubts on a distorted electrode and the k-mesh. ", "PBEsol": 1.18, "LDA": 1.22, "RPBE": 1.29}, {"member": "Al-ended IrAl(001)", "note": "Its cell has 85 Å², with an electrode strained by up to 4%. It has doubts on spin.", "PBEsol": 1.59, "RPBE": 1.72}, {"member": "Al-ended NiAl(001)", "note": "Its cell has 85 Å², with an electrode strained by up to 4%.", "PBEsol": 1.59, "LDA": 1.61, "RPBE": 1.71}, {"member": "Al-ended RhAl(001)", "note": "Its cell has 85 Å², with an electrode strained by up to 4%. It has doubts on spin.", "PBEsol": 1.59, "RPBE": 1.71}, {"member": "Al-ended RuAl(001)", "note": "Its cell has 85 Å², with an electrode strained by up to 4%.", "r²SCAN+rVV10": 1.01, "PBEsol": 0.79, "LDA": 0.84, "RPBE": 0.89}, {"member": "Au(111)", "note": "Its cell has 28 Å², with an electrode strained by up to 2%. It has doubts on the k-mesh.", "PBEsol": 1.53, "LDA": 1.57, "RPBE": 1.61}, {"member": "B-ended TiB₂(0001)", "note": "Its cell has 28 Å², with an electrode strained by up to 5%. It has doubts on a distorted electrode and the k-mesh. ", "r²SCAN+rVV10": 2.62, "PBEsol": 2.28, "LDA": 2.32, "RPBE": 2.41}, {"member": "B-ended ZrB₂(0001)", "note": "Its cell has 28 Å², with an electrode strained by up to 4%. It has doubts on the k-mesh.", "r²SCAN+rVV10": 2.27, "PBEsol": 1.96, "RPBE": 2.08}, {"member": "C-ended TaC(111)", "note": "Its cell has 28 Å², with an electrode strained by up to 5%.", "r²SCAN+rVV10": 2.22, "RPBE": 2.0}, {"member": "C-ended TiC(111)", "note": "Its cell has 28 Å², with an electrode strained by up to 6%. It has doubts on a distorted electrode. ", "r²SCAN+rVV10": 1.63, "PBEsol": 1.36, "LDA": 1.41}, {"member": "CoAl(110)", "note": "Its cell has 85 Å², with an electrode strained by up to 7%. It has doubts on spin.", "PBEsol": 1.68, "LDA": 1.71}, {"member": "Cu(111)", "note": "Its cell has 85 Å², with an electrode strained by up to 2%. It has doubts on the k-mesh.", "PBEsol": 1.56, "LDA": 1.6, "RPBE": 1.66}, {"member": "Hf(0001)", "note": "Its cell has 28 Å², with an electrode strained by up to 4%. The film is reconstructed at both faces, which can move a barrier by several tenths of an eV. It has doubts on a rough line-up. ", "r²SCAN+rVV10": 1.28, "PBEsol": 1.04, "LDA": 1.09, "RPBE": 1.14}, {"member": "Hf-ended HfN(111)", "note": "Its cell has 28 Å², with an electrode strained by up to 4%. It has doubts on the k-mesh. ", "r²SCAN+rVV10": 1.11, "PBEsol": 0.89, "RPBE": 0.98}, {"member": "Ir(111)", "note": "Its cell has 85 Å², with an electrode strained by up to 1%.", "r²SCAN+rVV10": 2.28, "PBEsol": 1.96, "LDA": 2.0, "RPBE": 2.06}, {"member": "Ir-ended IrAl(001)", "note": "Its cell has 85 Å², with an electrode strained by up to 4%.", "LDA": 1.67, "RPBE": 1.72}, {"member": "Mo(110)", "note": "Its cell has 85 Å², with an electrode strained by up to 5%. The film is reconstructed at the face that the polarisation points towards, which can move a barrier by several tenths of an eV. ", "r²SCAN+rVV10": 1.43, "PBEsol": 1.18, "LDA": 1.23, "RPBE": 1.28}, {"member": "Mo-ended MoN(0001)", "note": "Its cell has 28 Å², with an electrode strained by up to 0%. The film is reconstructed at the face that the polarisation points towards, which can move a barrier by several tenths of an eV. ", "r²SCAN+rVV10": 1.12, "PBEsol": 0.89, "LDA": 0.93}, {"member": "N-ended HfN(111)", "note": "Its cell has 28 Å², with an electrode strained by up to 4%. It has doubts on a distorted electrode.", "r²SCAN+rVV10": 1.23, "PBEsol": 1.1, "LDA": 1.16, "RPBE": 1.16}, {"member": "N-ended MoN(0001)", "note": "Its cell has 28 Å², with an electrode strained by up to 0%. It has doubts on a distorted electrode.", "r²SCAN+rVV10": 2.68, "PBEsol": 2.28, "LDA": 2.33, "RPBE": 2.41}, {"member": "N-ended NbN(111)", "note": "Its cell has 28 Å², with an electrode strained by up to 6%. It has doubts on a distorted electrode.", "PBEsol": 1.23, "LDA": 1.28, "RPBE": 1.32}, {"member": "N-ended TaN(111)", "note": "Its cell has 28 Å², with an electrode strained by up to 7%. It has doubts on a distorted electrode.", "r²SCAN+rVV10": 1.19, "PBEsol": 1.01, "LDA": 1.08, "RPBE": 1.08}, {"member": "N-ended TiN(111)", "note": "Its cell has 28 Å², with an electrode strained by up to 4%.", "r²SCAN+rVV10": 2.25, "RPBE": 2.04}, {"member": "N-ended VN(111)", "note": "Its cell has 28 Å², with an electrode strained by up to 1%. It has doubts on a distorted electrode and spin.", "r²SCAN+rVV10": 2.26, "PBEsol": 1.94, "LDA": 2.0, "RPBE": 2.06}, {"member": "N-ended WN(0001)", "note": "Its cell has 28 Å², with an electrode strained by up to 1%. It has doubts on a distorted electrode.", "r²SCAN+rVV10": 2.5, "PBEsol": 2.11, "LDA": 2.16, "RPBE": 2.24}, {"member": "N-ended ZrN(111)", "note": "Its cell has 28 Å², with an electrode strained by up to 2%. It has doubts on a distorted electrode.", "r²SCAN+rVV10": 1.39, "PBEsol": 1.25, "LDA": 1.3, "RPBE": 1.32}, {"member": "Nb-ended NbN(111)", "note": "Its cell has 28 Å², with an electrode strained by up to 6%.", "r²SCAN+rVV10": 1.02, "PBEsol": 0.83, "LDA": 0.88, "RPBE": 0.91}, {"member": "Ni-ended NiAl(001)", "note": "Its cell has 85 Å², with an electrode strained by up to 4%. It has doubts on the k-mesh.", "r²SCAN+rVV10": 1.6, "PBEsol": 1.33, "LDA": 1.38, "RPBE": 1.42}, {"member": "Pd(111)", "note": "Its cell has 28 Å², with an electrode strained by up to 4%.", "r²SCAN+rVV10": 2.11}, {"member": "Pt(111)", "note": "Its cell has 28 Å², with an electrode strained by up to 3%.", "r²SCAN+rVV10": 2.4, "PBEsol": 2.08, "LDA": 2.12, "RPBE": 2.18}, {"member": "Re(0001)", "note": "Its cell has 28 Å², with an electrode strained by up to 4%. ", "r²SCAN+rVV10": 1.7, "PBEsol": 1.44, "LDA": 1.49, "RPBE": 1.54}, {"member": "Rh(111)", "note": "Its cell has 85 Å², with an electrode strained by up to 2%.", "r²SCAN+rVV10": 2.18, "RPBE": 1.98}, {"member": "Rh-ended RhAl(001)", "note": "Its cell has 85 Å², with an electrode strained by up to 4%.", "PBEsol": 1.49, "LDA": 1.54, "RPBE": 1.58}, {"member": "Ru-ended RuAl(001)", "note": "Its cell has 85 Å², with an electrode strained by up to 4%. ", "r²SCAN+rVV10": 1.18, "RPBE": 1.04}, {"member": "Si-ended CoSi₂(111)", "note": "Its cell has 85 Å², with an electrode strained by up to 0%.", "r²SCAN+rVV10": 1.53, "PBEsol": 1.22, "LDA": 1.26, "RPBE": 1.34}, {"member": "Si-ended NiSi₂(111)", "note": "Its cell has 85 Å², with an electrode strained by up to 1%.", "r²SCAN+rVV10": 1.77, "PBEsol": 1.43, "RPBE": 1.56}, {"member": "Ta(110)", "note": "Its cell has 85 Å², with an electrode strained by up to 6%. The film is reconstructed at the face that the polarisation points towards, which can move a barrier by several tenths of an eV. It has doubts on a rough line-up. ", "r²SCAN+rVV10": 1.14, "LDA": 0.97}, {"member": "Ta-ended TaC(111)", "note": "Its cell has 28 Å², with an electrode strained by up to 5%. It has doubts on a band edge that may pin a lower method.", "r²SCAN+rVV10": 0.37}, {"member": "Ta-ended TaN(111)", "note": "Its cell has 28 Å², with an electrode strained by up to 7%. The film is reconstructed at the face that the polarisation points towards, which can move a barrier by several tenths of an eV. It has doubts on the k-mesh. ", "r²SCAN+rVV10": 1.09, "PBEsol": 0.85, "LDA": 0.89, "RPBE": 0.94}, {"member": "Ti(0001)", "note": "Its cell has 28 Å², with an electrode strained by up to 2%. The film is reconstructed at the face that the polarisation points towards, which can move a barrier by several tenths of an eV. It has doubts on a distorted electrode. ", "r²SCAN+rVV10": 1.61, "PBEsol": 1.35, "LDA": 1.4, "RPBE": 1.44}, {"member": "Ti-ended TiB₂(0001)", "note": "Its cell has 28 Å², with an electrode strained by up to 5%. The film is reconstructed at the face that the polarisation points towards, which can move a barrier by several tenths of an eV. It has doubts on a rough line-up. ", "r²SCAN+rVV10": 1.23, "LDA": 1.06, "RPBE": 1.1}, {"member": "Ti-ended TiC(111)", "note": "Its cell has 28 Å², with an electrode strained by up to 6%. The film is reconstructed at the face that the polarisation points towards, which can move a barrier by several tenths of an eV. It has doubts on a rough line-up. "}, {"member": "Ti-ended TiN(111)", "note": "Its cell has 28 Å², with an electrode strained by up to 4%. The film is reconstructed at the face that the polarisation points towards, which can move a barrier by several tenths of an eV. ", "r²SCAN+rVV10": 0.62, "PBEsol": 0.45, "LDA": 0.51}, {"member": "V-ended VN(111)", "note": "Its cell has 28 Å², with an electrode strained by up to 1%. The film is reconstructed at the face that the polarisation points towards, which can move a barrier by several tenths of an eV. It has doubts on a rough line-up. ", "r²SCAN+rVV10": 1.21, "LDA": 1.01, "RPBE": 1.06}, {"member": "W(110)", "note": "Its cell has 85 Å², with an electrode strained by up to 5%. ", "r²SCAN+rVV10": 1.8, "PBEsol": 1.53, "LDA": 1.57, "RPBE": 1.63}, {"member": "W-ended WN(0001)", "note": "Its cell has 28 Å², with an electrode strained by up to 1%. The film is reconstructed at the face that the polarisation points towards, which can move a barrier by several tenths of an eV. ", "r²SCAN+rVV10": 1.1, "PBEsol": 0.86, "LDA": 0.91}, {"member": "Zr(0001)", "note": "Its cell has 28 Å², with an electrode strained by up to 2%. The film is reconstructed at the face that the polarisation points towards, which can move a barrier by several tenths of an eV. It has doubts on a rough line-up. ", "r²SCAN+rVV10": 1.24, "PBEsol": 1.02, "LDA": 1.07, "RPBE": 1.11}, {"member": "Zr-ended ZrB₂(0001)", "note": "Its cell has 28 Å², with an electrode strained by up to 4%. The film is reconstructed at the face that the polarisation points towards, which can move a barrier by several tenths of an eV. It has doubts on the k-mesh. ", "r²SCAN+rVV10": 1.71, "PBEsol": 1.4, "LDA": 1.44, "RPBE": 1.51}, {"member": "Zr-ended ZrN(111)", "note": "Its cell has 28 Å², with an electrode strained by up to 2%. It has doubts on the k-mesh. ", "r²SCAN+rVV10": 1.33, "PBEsol": 1.12, "LDA": 1.17, "RPBE": 1.2}]}, {"quantity": "the electron barrier at the top electrode, with the polarisation pointing away from it, with HSE06's band edges, in eV"}, {"quantity": "the electron barrier at the top electrode, with the polarisation pointing away from it, in eV"}, {"quantity": "the upward polarisation in the film's middle, as a share of the bulk's at the same strain, after relaxing from the upward state", "methods_and_checks": ["Each is a shorted, periodic stack at 0 K, relaxed in r²SCAN+rVV10 in VASP from one domain, with interfaces that the learned potential PET-MAD proposed. The other methods are single points on that structure. The electrodes are strained onto the film, by amounts and in cells that can differ between members. An alloy is one ordered arrangement. A stack with an electrode of pure Fe, Co or Ni has collinear spin, and any other has no spin, even if it's magnetic. The barriers' changes on switching also miss our mark. Eight are a mean of 0.7 eV (130%) from measured ones, which is worse than guessing no change. SrRuO₃'s screening length on BaTiO₃ is 2.1 and 3.4 times two measured ones. An electrode twice as thick moved two stacks' changes by 0.05 eV (14 and 10%). Faces of nearly the same energy can have very different barriers, and the search can miss a lower one. Between HfO₂, Hf₀.₅Zr₀.₅O₂ and ZrO₂ on one electrode, beyond the usual shift between those films, 30% of the barriers differed by over 0.25 eV (14% of their mean), and the worst by 2.5 eV, which can reverse the change on switching. So such a difference may come from the face that was found, and not from the film or electrode."], "members": [{"member": "Ag(111)", "note": "Its cell has 28 Å², with an electrode strained by up to 1%.", "r²SCAN+rVV10": 0.97}, {"member": "Al(111)", "note": "Its cell has 28 Å², with an electrode strained by up to 2%. It has doubts on a distorted electrode and the k-mesh. ", "r²SCAN+rVV10": 1.02}, {"member": "Al-ended IrAl(001)", "note": "Its cell has 85 Å², with an electrode strained by up to 4%. It has doubts on spin.", "r²SCAN+rVV10": 1.05}, {"member": "Al-ended NiAl(001)", "note": "Its cell has 85 Å², with an electrode strained by up to 4%.", "r²SCAN+rVV10": 1.04}, {"member": "Al-ended RhAl(001)", "note": "Its cell has 85 Å², with an electrode strained by up to 4%. It has doubts on spin.", "r²SCAN+rVV10": 1.05}, {"member": "Al-ended RuAl(001)", "note": "Its cell has 85 Å², with an electrode strained by up to 4%."}, {"member": "Au(111)", "note": "Its cell has 28 Å², with an electrode strained by up to 2%. It has doubts on the k-mesh.", "r²SCAN+rVV10": 0.97}, {"member": "B-ended TiB₂(0001)", "note": "Its cell has 28 Å², with an electrode strained by up to 5%. It has doubts on a distorted electrode and the k-mesh. ", "r²SCAN+rVV10": 1.03}, {"member": "B-ended ZrB₂(0001)", "note": "Its cell has 28 Å², with an electrode strained by up to 4%. It has doubts on the k-mesh.", "r²SCAN+rVV10": 1.04}, {"member": "C-ended TaC(111)", "note": "Its cell has 28 Å², with an electrode strained by up to 5%.", "r²SCAN+rVV10": 1.01}, {"member": "C-ended TiC(111)", "note": "Its cell has 28 Å², with an electrode strained by up to 6%. It has doubts on a distorted electrode. ", "r²SCAN+rVV10": 1.01}, {"member": "CoAl(110)", "note": "Its cell has 85 Å², with an electrode strained by up to 7%. It has doubts on spin.", "r²SCAN+rVV10": 1.03}, {"member": "Cu(111)", "note": "Its cell has 85 Å², with an electrode strained by up to 2%. It has doubts on the k-mesh."}, {"member": "Hf(0001)", "note": "Its cell has 28 Å², with an electrode strained by up to 4%. The film is reconstructed at both faces, which can move a barrier by several tenths of an eV. It has doubts on a rough line-up. ", "r²SCAN+rVV10": 1.02}, {"member": "Hf-ended HfN(111)", "note": "Its cell has 28 Å², with an electrode strained by up to 4%. It has doubts on the k-mesh. ", "r²SCAN+rVV10": 1.01}, {"member": "Ir(111)", "note": "Its cell has 85 Å², with an electrode strained by up to 1%.", "r²SCAN+rVV10": 1.02}, {"member": "Ir-ended IrAl(001)", "note": "Its cell has 85 Å², with an electrode strained by up to 4%."}, {"member": "Mo(110)", "note": "Its cell has 85 Å², with an electrode strained by up to 5%. The film is reconstructed at the face that the polarisation points towards, which can move a barrier by several tenths of an eV. ", "r²SCAN+rVV10": 1.01}, {"member": "Mo-ended MoN(0001)", "note": "Its cell has 28 Å², with an electrode strained by up to 0%. The film is reconstructed at the face that the polarisation points towards, which can move a barrier by several tenths of an eV. ", "r²SCAN+rVV10": 1.01}, {"member": "N-ended HfN(111)", "note": "Its cell has 28 Å², with an electrode strained by up to 4%. It has doubts on a distorted electrode.", "r²SCAN+rVV10": 0.94}, {"member": "N-ended MoN(0001)", "note": "Its cell has 28 Å², with an electrode strained by up to 0%. It has doubts on a distorted electrode."}, {"member": "N-ended NbN(111)", "note": "Its cell has 28 Å², with an electrode strained by up to 6%. It has doubts on a distorted electrode."}, {"member": "N-ended TaN(111)", "note": "Its cell has 28 Å², with an electrode strained by up to 7%. It has doubts on a distorted electrode."}, {"member": "N-ended TiN(111)", "note": "Its cell has 28 Å², with an electrode strained by up to 4%.", "r²SCAN+rVV10": 0.97}, {"member": "N-ended VN(111)", "note": "Its cell has 28 Å², with an electrode strained by up to 1%. It has doubts on a distorted electrode and spin.", "r²SCAN+rVV10": 0.98}, {"member": "N-ended WN(0001)", "note": "Its cell has 28 Å², with an electrode strained by up to 1%. It has doubts on a distorted electrode.", "r²SCAN+rVV10": 0.98}, {"member": "N-ended ZrN(111)", "note": "Its cell has 28 Å², with an electrode strained by up to 2%. It has doubts on a distorted electrode."}, {"member": "Nb-ended NbN(111)", "note": "Its cell has 28 Å², with an electrode strained by up to 6%."}, {"member": "Ni-ended NiAl(001)", "note": "Its cell has 85 Å², with an electrode strained by up to 4%. It has doubts on the k-mesh."}, {"member": "Pd(111)", "note": "Its cell has 28 Å², with an electrode strained by up to 4%."}, {"member": "Pt(111)", "note": "Its cell has 28 Å², with an electrode strained by up to 3%.", "r²SCAN+rVV10": 1.01}, {"member": "Re(0001)", "note": "Its cell has 28 Å², with an electrode strained by up to 4%. ", "r²SCAN+rVV10": 1.01}, {"member": "Rh(111)", "note": "Its cell has 85 Å², with an electrode strained by up to 2%.", "r²SCAN+rVV10": 1.01}, {"member": "Rh-ended RhAl(001)", "note": "Its cell has 85 Å², with an electrode strained by up to 4%.", "r²SCAN+rVV10": 0.98}, {"member": "Ru-ended RuAl(001)", "note": "Its cell has 85 Å², with an electrode strained by up to 4%. "}, {"member": "Si-ended CoSi₂(111)", "note": "Its cell has 85 Å², with an electrode strained by up to 0%.", "r²SCAN+rVV10": 1.03}, {"member": "Si-ended NiSi₂(111)", "note": "Its cell has 85 Å², with an electrode strained by up to 1%."}, {"member": "Ta(110)", "note": "Its cell has 85 Å², with an electrode strained by up to 6%. The film is reconstructed at the face that the polarisation points towards, which can move a barrier by several tenths of an eV. It has doubts on a rough line-up. ", "r²SCAN+rVV10": 1.01}, {"member": "Ta-ended TaC(111)", "note": "Its cell has 28 Å², with an electrode strained by up to 5%. It has doubts on a band edge that may pin a lower method.", "r²SCAN+rVV10": 0.98}, {"member": "Ta-ended TaN(111)", "note": "Its cell has 28 Å², with an electrode strained by up to 7%. The film is reconstructed at the face that the polarisation points towards, which can move a barrier by several tenths of an eV. It has doubts on the k-mesh. ", "r²SCAN+rVV10": 0.98}, {"member": "Ti(0001)", "note": "Its cell has 28 Å², with an electrode strained by up to 2%. The film is reconstructed at the face that the polarisation points towards, which can move a barrier by several tenths of an eV. It has doubts on a distorted electrode. ", "r²SCAN+rVV10": 1.03}, {"member": "Ti-ended TiB₂(0001)", "note": "Its cell has 28 Å², with an electrode strained by up to 5%. The film is reconstructed at the face that the polarisation points towards, which can move a barrier by several tenths of an eV. It has doubts on a rough line-up. ", "r²SCAN+rVV10": 1.03}, {"member": "Ti-ended TiC(111)", "note": "Its cell has 28 Å², with an electrode strained by up to 6%. The film is reconstructed at the face that the polarisation points towards, which can move a barrier by several tenths of an eV. It has doubts on a rough line-up. "}, {"member": "Ti-ended TiN(111)", "note": "Its cell has 28 Å², with an electrode strained by up to 4%. The film is reconstructed at the face that the polarisation points towards, which can move a barrier by several tenths of an eV. "}, {"member": "V-ended VN(111)", "note": "Its cell has 28 Å², with an electrode strained by up to 1%. The film is reconstructed at the face that the polarisation points towards, which can move a barrier by several tenths of an eV. It has doubts on a rough line-up. ", "r²SCAN+rVV10": 1.02}, {"member": "W(110)", "note": "Its cell has 85 Å², with an electrode strained by up to 5%. ", "r²SCAN+rVV10": 1.02}, {"member": "W-ended WN(0001)", "note": "Its cell has 28 Å², with an electrode strained by up to 1%. The film is reconstructed at the face that the polarisation points towards, which can move a barrier by several tenths of an eV. ", "r²SCAN+rVV10": 1.01}, {"member": "Zr(0001)", "note": "Its cell has 28 Å², with an electrode strained by up to 2%. The film is reconstructed at the face that the polarisation points towards, which can move a barrier by several tenths of an eV. It has doubts on a rough line-up. ", "r²SCAN+rVV10": 1.03}, {"member": "Zr-ended ZrB₂(0001)", "note": "Its cell has 28 Å², with an electrode strained by up to 4%. The film is reconstructed at the face that the polarisation points towards, which can move a barrier by several tenths of an eV. It has doubts on the k-mesh. ", "r²SCAN+rVV10": 1.06}, {"member": "Zr-ended ZrN(111)", "note": "Its cell has 28 Å², with an electrode strained by up to 2%. It has doubts on the k-mesh. ", "r²SCAN+rVV10": 1.06}]}, {"quantity": "the top electrode's electron barrier with the polarisation pointing away from it, less that with it pointing towards it, in eV"}, {"quantity": "the top electrode's effective screening length, in Å"}, {"quantity": "the field along the polarisation, in MV/cm"}]}